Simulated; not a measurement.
{"formula": "ScWN3", "space_group": "R3c", "property": "point defect", "of": {"defect": "C on N's site"}, "method": {"name": "HSE06 supercell at one k-point, with the atoms held where r²SCAN left them after a search in PBEsol, and corrected for its size", "program": "VASP 6.6.1, with our DFT code for the band gap and the permittivities, and pydefect 0.10.1 for the correction"}, "notes": ["Charges from +3 to −1 were calculated, in a supercell of 80 atoms whose images lie 10.6 Å apart. There, at one mean-value k-point, away from Γ, VASP relaxed 15 defect structures with PBEsol, and then, with r²SCAN, the best at each charge that the defect held. A relaxation stops, often at its first step in the second functional, once it is predicted to gain under 4 meV more in the first or 8 meV in the second, and that gain is counted. One that runs out of steps may have up to 50 meV left. The size correction (after Kumagai and Oba) uses a static permittivity of 23 to 90 by axis.", "The remaining notes are on the crystal's structure and ground state.", "The gap in r²SCAN is typically 20 to 30% too narrow, by our tests.", "With spin–orbit coupling a gap in r²SCAN is usually too narrow, so it needn't be nearer the real one than the gap without."], "caution": "Some of these results are doubtful; see the notes after them.", "values": {"host_band_gap_eV": 2.44, "stable_charges": [3, -1], "further_charges_may_be_stable": true, "transition_levels": [{"charges": "+3/-1", "above_valence_band_eV": 1.84, "below_conduction_band_eV": 0.6}]}, "structure": {"cell": {"a": 5.318, "c": 14.16}, "sites": [["Sc", "6a", 0, 0, 0], ["W", "6a", 0, 0, 0.2207], ["N", "18b", 0.0545, 0.3402, 0.2782]], "relaxed_in": "r²SCAN", "starting_structure": "a calculated one from the Alexandria database"}, "ground_state": {"method": "r²SCAN", "program": "our DFT code", "energy_above_hull_meV_per_atom": 49, "magnetic_order": "none"}, "notes_on_the_results": {"notes": ["VASP then ran HSE06 on five of the defect's structures and on the perfect cell, with the atoms held. Those are the states that were stable in r²SCAN or might become so, and the hybrid hasn't tested any other charge. The valence-band top is the perfect cell's highest level, moved by r²SCAN's step from its k-point to the true top, and the gap of 2.4 eV is HSE06's by our DFT code. These values leave out spin–orbit coupling, which narrows the ground state's gap by 0.11 eV.", "As the Fermi level rises through the gap, the defect's charge goes from +3 to −1. (+3/−1) lies 1.84 eV above the valence-band top and 0.60 eV below the conduction-band bottom. It takes more than one electron at once (negative U), and there the charge +2 lies 0.29 eV higher, +1 lies 0.12 eV higher and 0 lies 0.73 eV higher by a hydrogen-like estimate.", "Counting from the valence-band top, the study from r²SCAN's energies, in the same gap, has (+3/−1) at 1.72 eV.", "At a charge of −1, it has 2 W at 1.87 to 2.13 Å and 2 Sc at 2.28 to 2.32 Å, where N had 2 W at 1.87 to 2.24 Å and 2 Sc at 2.19 to 2.27 Å. At a charge of +3, it has 1 N at 1.28 Å and 1 W at 2.23 Å, where N had 2 W at 1.87 to 2.24 Å and 2 Sc at 2.19 to 2.27 Å (of which 2 Sc are now 2.71 to 2.81 Å away and 1 W is now 2.25 Å away), and lies 0.7 Å off the site, and one N atom has moved 1.0 Å towards the defect's site.", "No charge more positive than +3 was calculated, though it may reach one, so a level may be missing. Only the nearest neighbours are listed, so longer bonds may be left out.", "HSE06 often makes so wide a gap too narrow, by a few tenths of an eV or, in the widest, by over 2 eV, so levels may lie further from one edge or both than is given, and one just inside the true gap may be missed."], "on_the_method": {"known_error": "Only two deep acceptors' levels were checked, which were 0.06 and 0.13 eV deeper than measured."}}, "run_times": {"this_property": ["Our DFT code, r²SCAN single point (10 atoms, 108 k-points): 9 s on 4 vCPUs (AMD EPYC).", "Our DFT code, HSE06 single point with band energies (10 atoms, 108 k-points, bands at 4 k-points): 41 s on 16 vCPUs (AMD EPYC).", "Our DFT code, r²SCAN single point with band energies (10 atoms, 196 k-points, bands at 4 k-points): 10 s on 4 vCPUs (AMD EPYC).", "Our DFT code, r²SCAN DFPT Γ-point phonons, permittivity and Born charges with their ground state (10 atoms, 5×5×5 k-mesh, further k-points of its own for the field's response): 23 s on 16 vCPUs (AMD EPYC).", "pydefect, finite-size charge corrections, 20 runs: 2 to 3 s each on 4 vCPUs, summing to 47 s.", "Its runs, timed or not, include those on the perfect crystal, and the semilocal search for the defect's structures."]}}